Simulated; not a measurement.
{"formula": "In2Cr2F7", "space_group": "Cmmm", "property": "magnetic moments under pressure", "method": {"name": "r²SCAN+U (U = 1 eV on Cr), from cells of slightly less and more volume with the shape and atoms relaxed, at 0 K", "program": "dft", "known_error": "In our tests of r²SCAN on three strongly magnetic metals, the net moment's fall with pressure was within 12% of the measured one in two of them, but three times too small in YFe₂, and in 29 crystals whose d ln m/d ln V was 1 or more, another meta-GGA found no magnetic order in half, and typically differed by a factor of two in the rest."}, "notes": ["The remaining notes are on the crystal's structure and ground state.", "r²SCAN+U can choose the wrong magnetic order, or give one to a crystal that really has none."], "caution": "Some of these results are doubtful; see the notes after them.", "values": {"log_moment_slope_with_log_volume": 0.04, "hydrostatic_bulk_modulus_GPa": null}, "structure": {"cell": {"a": 6.42, "b": 8.757, "c": 5.478}, "sites": [["In", "4g", 0.2752, 0, 0], ["Cr", "4j", 0, 0.2437, 0.5], ["F", "2c", 0.5, 0, 0.5], ["F", "4k", 0, 0, 0.244], ["F", "8m", 0.25, 0.25, 0.2644]], "relaxed_in": "r²SCAN+U (U = 1 eV on Cr)", "starting_structure": "a calculated one from the Alexandria database"}, "ground_state": {"method": "r²SCAN+U", "program": "dft", "energy_above_hull_meV_per_atom": 197, "magnetic_order": "antiferromagnetic"}, "notes_on_the_results": {"notes": ["With 2% less and more volume (steps of 0.02 in ln V), and the shape and atoms relaxed, in the same magnetic order, the pressure changes by +1.21 and −1.02 GPa, which is a bulk modulus of 55.6 GPa. Each 1% of volume changes a by 0.09%, b by 0.49% and c by 0.42%. Since layers, chains and molecules are too easily squeezed without dispersion forces, that modulus can't be trusted, and nor can a slope per GPa, so neither counts as a result.", "The integral of the spin density's size, which is 0.73 μB per atom, changes by −0.09% when squeezed and by +0.08% when stretched, so d ln m/d ln V is 0.04.", "Its elastic constants didn't settle whether the structure is mechanically stable, and these results are for it with its symmetry kept.", "The remaining notes are on the crystal's structure and ground state.", "The crystal comes out as a metal with its U, which suits insulators: a U favours moments, and an order of charges or orbitals that would open a gap can be missed."]}, "run_times": {"this_property": ["r²SCAN+U relaxation in a fixed cell, 6 runs (22 atoms, 288 k-points, spin-polarised): from 32 s (1 step) to 1.8 min (5 steps) on 16 vCPUs, summing to 6.4 min."]}}